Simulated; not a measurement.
{"series": "β-Hydride elimination from Et in MEt(OMe)3, in the gas", "what_changes": "the central atom, M", "about": "These values are gathered from the members' own records, and the series may have further members that aren't given here. A pair of members is compared in the methods that have both. The methods disagree on it if two put it in opposite orders, each by more than any stated margin, and it's otherwise too close to tell if one is within that margin. Signs are counted likewise. A percentage is null where the mean size is within the margin. Agreement between methods doesn't show that they're right.", "quantities": [{"quantity": "the reaction's enthalpy at 298 K, in kJ/mol", "methods_and_checks": ["Single points, in Gaussian bases, on PBE0-D3(BJ) structures, with shared vibrational and spin–orbit terms. CCSD(T) is in a triple-zeta basis, with MP2's correction to quadruple zeta. A member may never have been made. The check that follows covers only the members that are marked as within it. On 16 measured enthalpies of reductive elimination (of H2, CH4, SiH4 or a halogen, mostly from groups 13 and 14), ωB97M-V is off by a mean of 11 kJ/mol (3.7%), and passes the marks that were set beforehand."], "members": [{"member": "TiEt(OMe)3", "ωB97M-V": 120.4, "PBE0-D3(BJ)": 138.0, "r²SCAN-D4": 133.6, "ωB97M(2)": 123.6, "CCSD(T)": 123.1}, {"member": "ZrEt(OMe)3", "ωB97M-V": 113.7, "PBE0-D3(BJ)": 130.4, "r²SCAN-D4": 124.8, "ωB97M(2)": 116.0, "CCSD(T)": 113.5}, {"member": "HfEt(OMe)3", "ωB97M-V": 114.4, "PBE0-D3(BJ)": 129.7, "r²SCAN-D4": 124.2, "ωB97M(2)": 117.7, "CCSD(T)": 112.9}, {"member": "SiEt(OMe)3", "ωB97M-V": 138.1, "PBE0-D3(BJ)": 150.3, "r²SCAN-D4": 142.7, "ωB97M(2)": 136.7, "CCSD(T)": 131.1}], "agreement": {"margin": 4.0, "all methods": {"on_each_member's_sign": {"agree": 4, "disagree": 0}, "on_each_pair's_order": {"agree": 5, "disagree": 0, "too_close_to_tell": 1}}, "PBE0-D3(BJ) against ωB97M-V": {"on_each_member's_sign": {"agree": 4, "disagree": 0}, "on_each_pair's_order": {"agree": 5, "disagree": 0, "too_close_to_tell": 1}, "mean_difference": 15.4, "mean_absolute_difference_as_percent_of_the_mean_size": 12.7, "mean_absolute_difference_in_changes_between_members_as_percent_of_their_mean_size": 22.2}, "r²SCAN-D4 against ωB97M-V": {"on_each_member's_sign": {"agree": 4, "disagree": 0}, "on_each_pair's_order": {"agree": 5, "disagree": 0, "too_close_to_tell": 1}, "mean_difference": 9.67, "mean_absolute_difference_as_percent_of_the_mean_size": 8.0, "mean_absolute_difference_in_changes_between_members_as_percent_of_their_mean_size": 34.2}, "ωB97M(2) against ωB97M-V": {"on_each_member's_sign": {"agree": 4, "disagree": 0}, "on_each_pair's_order": {"agree": 5, "disagree": 0, "too_close_to_tell": 1}, "mean_difference": 1.85, "mean_absolute_difference_as_percent_of_the_mean_size": 2.1, "mean_absolute_difference_in_changes_between_members_as_percent_of_their_mean_size": 18.9}, "CCSD(T) against ωB97M-V": {"on_each_member's_sign": {"agree": 4, "disagree": 0}, "on_each_pair's_order": {"agree": 5, "disagree": 0, "too_close_to_tell": 1}, "mean_difference": -1.5, "mean_absolute_difference_as_percent_of_the_mean_size": 2.3, "mean_absolute_difference_in_changes_between_members_as_percent_of_their_mean_size": 38.4}}}, {"quantity": "the saddle point's enthalpy over the separate reactants at 298 K, in kJ/mol", "methods_and_checks": ["Single points, in Gaussian bases, on PBE0-D3(BJ) structures, with shared vibrational and spin–orbit terms. CCSD(T) is in a triple-zeta basis, with MP2's correction to quadruple zeta. A member may never have been made. The check that follows covers only the members that are marked as within it. A check on 9 measured activation energies (of β-hydride elimination from alkyls of B, Al and Ga, and of the decay of SiH4, Si2H6 and GeH4) missed its marks, as only 5 gave a saddle in PBE0. With ωB97M-V added for such saddles, 9 of the same cases give one, and ωB97M-V is off by a mean of 10 kJ/mol (6.3%), and most on Si2H6, whose saddle lies under its products. Its changes between like molecules are 83% off, and too few are clear for a verdict."], "members": [{"member": "TiEt(OMe)3", "ωB97M-V": 154.1, "PBE0-D3(BJ)": 156.6, "r²SCAN-D4": 146.9, "ωB97M(2)": 153.9, "CCSD(T)": 152.4}, {"member": "ZrEt(OMe)3", "ωB97M-V": 135.8, "PBE0-D3(BJ)": 137.4, "r²SCAN-D4": 127.1, "ωB97M(2)": 139.0, "CCSD(T)": 138.2}, {"member": "HfEt(OMe)3", "ωB97M-V": 149.0, "PBE0-D3(BJ)": 149.0, "r²SCAN-D4": 139.5, "ωB97M(2)": 150.9, "CCSD(T)": 151.7}, {"member": "SiEt(OMe)3", "ωB97M-V": 345.9, "PBE0-D3(BJ)": 337.0, "r²SCAN-D4": 326.7, "ωB97M(2)": 350.8, "CCSD(T)": 350.4}], "agreement": {"margin": 4.0, "all methods": {"on_each_member's_sign": {"agree": 4, "disagree": 0}, "on_each_pair's_order": {"agree": 5, "disagree": 0, "too_close_to_tell": 1}}, "PBE0-D3(BJ) against ωB97M-V": {"on_each_member's_sign": {"agree": 4, "disagree": 0}, "on_each_pair's_order": {"agree": 6, "disagree": 0}, "mean_difference": -1.2, "mean_absolute_difference_as_percent_of_the_mean_size": 1.7, "mean_absolute_difference_in_changes_between_members_as_percent_of_their_mean_size": 5.6}, "r²SCAN-D4 against ωB97M-V": {"on_each_member's_sign": {"agree": 4, "disagree": 0}, "on_each_pair's_order": {"agree": 6, "disagree": 0}, "mean_difference": -11.1, "mean_absolute_difference_as_percent_of_the_mean_size": 5.7, "mean_absolute_difference_in_changes_between_members_as_percent_of_their_mean_size": 5.8}, "ωB97M(2) against ωB97M-V": {"on_each_member's_sign": {"agree": 4, "disagree": 0}, "on_each_pair's_order": {"agree": 5, "disagree": 0, "too_close_to_tell": 1}, "mean_difference": 2.45, "mean_absolute_difference_as_percent_of_the_mean_size": 1.3, "mean_absolute_difference_in_changes_between_members_as_percent_of_their_mean_size": 2.6}, "CCSD(T) against ωB97M-V": {"on_each_member's_sign": {"agree": 4, "disagree": 0}, "on_each_pair's_order": {"agree": 5, "disagree": 0, "too_close_to_tell": 1}, "mean_difference": 1.97, "mean_absolute_difference_as_percent_of_the_mean_size": 1.4, "mean_absolute_difference_in_changes_between_members_as_percent_of_their_mean_size": 3.0}}}]}